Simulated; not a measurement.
{"material": "SrPdGe3", "space_group": "I4mm (107)", "method": "Plane-wave PAW DFT in our DFT code, on a perfect, fully ordered crystal, which may really be disordered, or stable only at another pressure or temperature. The main method, r²SCAN, relaxed it at 0 K within its space group, and searched its primitive cell for a lower electronic or magnetic state. Its Fermi surface is in r²SCAN, PBEsol, LAK (the meta-GGA of Lebeda, Aschebrock and Kümmel), HSE06 and r²SCAN with spin–orbit coupling, all from that structure and any moments, with no further search. Spin–orbit coupling is left out unless it's named. The interpolated bands were cut into sheets at a row of energies, for a thermal mean at 295 K, and Chambers's formula was summed over the electrons' semiclassical orbits on them, without magnetic breakdown. Except in any section on phonons, the scattering isn't calculated. Every state is assumed to have either the same mean free path λ or the same relaxation time, whose size then cancels from the weak-field Hall coefficient. In r²SCAN with spin–orbit coupling the sheets are the program's coarser ones, since the run with the usual ones failed. The Hall tensors for assumed scattering in r²SCAN with spin–orbit coupling, at 295 K, and any bands' parts of them, come instead from further runs, in which our own code summed the weak-field limit of Chambers's formula over the sheets' triangles, with no orbits. Those sheets were cut at the usual accuracy.", "definitions": "The Hall tensor R is that of E = (R B) × J, and is negative for electrons. Its mean is a third of its trace. The Hall density is 1/|eR|, from that mean, and counts the carriers only for a single round pocket. ρλ is the resistivity times an equal path, and its mean is that of the mean conductivity. The Hall mobility is the size of the mean R over the mean resistivity, so in an anisotropic metal it mixes directions. It's left out where the anisotropy is extreme, or puts it above the mobility for every choice of axes. The ballistic conductance is per area of the named plane. x lies along a, y in the plane of a and b, and z at right angles to both.", "tests": "Our tests, as shares of a Hall tensor's largest component (or of 0.5e-10 m³/C, if that is more), for assumed scattering: in the main method, finer meshes and sheets moved about 4,000 metals' tensors at 0 K by a median 0.3%, about one in 100 by over 10%, and the worst by 56%. Our own sum over the triangles stands in for the orbits where the usual sheets failed, where ρλ differs over tenfold between directions, or where the tensors at 0 and 295 K lie very far apart. In PBEsol, VASP with BoltzTraP2 repeated 131 cells of up to 8 atoms within a median 2.5% for equal paths and 5% for equal times, though a tenth were over about 20% off, and the worst 73%. The finer settings moved the mean transverse magnetoresistance at 100 T nm by a median 0.3% of itself and up to 20%, where it's over 0.001%. HSE06's k-mesh is twice as coarse as the others', and neither it nor the phonons' meshes were tested.", "lab_check": "Our Hall coefficients missed their lab check, which was fixed beforehand for equal paths. In 15 nonmagnetic compounds at room temperature, two of them silicides and none an aluminide, the main method's differed from the measured ones by a median 59%, with one sign wrong, and 5 of 14 elements' signs were wrong too. For equal times the compounds' differed by 57%, with no sign wrong. With the phonons' own scattering they differed by 39%, with no sign wrong, in the 14 that gave a value. Most of the measurements are of films or were read off figures, and three doubtful ones were left out. Other studies of three of our worst misses, which we looked for only afterwards, differ from those used by up to tenfold and lie nearer to ours, so these figures may overstate our errors up to twofold.", "series": ["Crystals in I4mm with 1+2 Ge, 1 Sr and 1 X in the primitive cell: Hall coefficients"], "doubts": ["Some of these results are doubtful; see the notes after them."], "with_the_phonons'_scattering": "Its phonons weren't calculated, so its stability is unchecked too.", "Hall_coefficient_at_295_K_for_assumed_scattering_1e-10_m3_C": {"r²SCAN": {"equal_mean_free_paths": {"field along a": -1.13, "field along c": 2.36, "mean": 0.034}, "equal_relaxation_times": {"field along a": 2.0, "field along c": 3.55, "mean": 2.52}}, "PBEsol": {"equal_mean_free_paths": {"field along a": -1.06, "field along c": 2.81, "mean": 0.228}, "equal_relaxation_times": {"field along a": 1.67, "field along c": 3.6, "mean": 2.31}}, "LAK": {"equal_mean_free_paths": {"field along a": -0.85, "field along c": 2.69, "mean": 0.331}, "equal_relaxation_times": {"field along a": 2.06, "field along c": 3.62, "mean": 2.58}}, "HSE06": {"equal_mean_free_paths": {"field along a": -1.27, "field along c": 2.52, "mean": -0.008}, "equal_relaxation_times": {"field along a": 1.83, "field along c": 3.45, "mean": 2.37}}, "r²SCAN with spin–orbit coupling": {"equal_mean_free_paths": {"field along a": -1.09, "field along c": 2.07, "mean": -0.034}, "equal_relaxation_times": {"field along a": 2.01, "field along c": 3.37, "mean": 2.46}}}, "its_mean_for_equal_paths": {"sign": "It's within 0.05e-10 m³/C of zero in at least one method, so its sign is unsure.", "range_across_methods_1e-10_m3_C": 0.365, "as_percent_of_their_mean_size": 290.0}, "from_that_mean": {"LAK": {"sign": "as of holes", "Hall_density_1e22_per_cm3": 18.8, "Hall_density_per_atom": 3.89, "Hall_mobility_for_each_nm_of_path_cm2_V_s": 0.217}}, "by_band_in_r²SCAN_for_equal_paths": {"about": "The bands near the Fermi level, upwards in energy, but for those with next to no part. Two that a screw axis sticks together on a face of the zone count as one.", "bands": [{"percent_of_the_conductivity": 8.9, "part_of_the_mean_Hall_coefficient_1e-10_m3_C": 1.3}, {"percent_of_the_conductivity": 33.0, "part_of_the_mean_Hall_coefficient_1e-10_m3_C": 2.4}, {"percent_of_the_conductivity": 58.1, "part_of_the_mean_Hall_coefficient_1e-10_m3_C": -3.67}]}, "magnetoresistance": {"about": "The rise of the resistivity in a field, in % and to no finer than 0.001, for equal paths. It depends only on the field times the path. A mean is over fields and currents along x, y and z. These values have no lab check.", "transverse_mean": {"r²SCAN": {"100 T nm": 1.6, "1000 T nm": 45.0}, "PBEsol": {"100 T nm": 1.6, "1000 T nm": 46.0}, "LAK": {"100 T nm": 1.5, "1000 T nm": 42.0}, "HSE06": {"100 T nm": 1.6, "1000 T nm": 45.0}, "r²SCAN with spin–orbit coupling": {"100 T nm": 1.5, "1000 T nm": 44.0}}, "longitudinal_mean": {"r²SCAN": {"100 T nm": 0.69, "1000 T nm": 14.0}, "PBEsol": {"100 T nm": 0.71, "1000 T nm": 15.0}, "LAK": {"100 T nm": 0.68, "1000 T nm": 14.0}, "HSE06": {"100 T nm": 0.7, "1000 T nm": 14.0}, "r²SCAN with spin–orbit coupling": {"100 T nm": 0.69, "1000 T nm": 14.0}}, "in_r²SCAN_at_100_T_nm": {"field along x": {"current along x": 0.78, "current along y": 1.6, "current along z": 0.95}, "field along y": {"current along x": 1.6, "current along y": 0.78, "current along z": 0.95}, "field along z": {"current along x": 2.2, "current along y": 2.2, "current along z": 0.52}}}, "Fermi_surface": {"r²SCAN": {"rho_lambda_1e-16_ohm_m2": {"along a": 13.6, "along c": 20.7, "mean": 15.4}, "mean_speed_1e5_m_s": 8.67, "ballistic_conductance_1e15_S_m2": {"(001)": 0.384, "(100)": 0.525, "(110)": 0.524, "(101)": 0.511, "(111)": 0.515}}, "PBEsol": {"rho_lambda_1e-16_ohm_m2": {"along a": 13.6, "along c": 20.5, "mean": 15.3}, "mean_speed_1e5_m_s": 8.3, "ballistic_conductance_1e15_S_m2": {"(001)": 0.388, "(100)": 0.525, "(110)": 0.526, "(101)": 0.513, "(111)": 0.518}}, "LAK": {"rho_lambda_1e-16_ohm_m2": {"along a": 13.6, "along c": 20.5, "mean": 15.3}, "mean_speed_1e5_m_s": 8.86, "ballistic_conductance_1e15_S_m2": {"(001)": 0.386, "(100)": 0.526, "(110)": 0.525, "(101)": 0.514, "(111)": 0.517}}, "HSE06": {"rho_lambda_1e-16_ohm_m2": {"along a": 13.5, "along c": 21.3, "mean": 15.4}, "mean_speed_1e5_m_s": 9.62, "ballistic_conductance_1e15_S_m2": {"(001)": 0.378, "(100)": 0.527, "(110)": 0.527, "(101)": 0.513, "(111)": 0.518}}, "r²SCAN with spin–orbit coupling": {"rho_lambda_1e-16_ohm_m2": {"along a": 13.7, "along c": 20.8, "mean": 15.5}, "mean_speed_1e5_m_s": 8.55, "ballistic_conductance_1e15_S_m2": {"(001)": 0.383, "(100)": 0.521, "(110)": 0.518, "(101)": 0.507, "(111)": 0.509}}}, "at_0_K": {"Hall_coefficient_1e-10_m3_C": {"r²SCAN": {"equal_mean_free_paths": {"field along a": -1.28, "field along c": 3.02, "mean": 0.153}, "equal_relaxation_times": {"field along a": 1.95, "field along c": 3.81, "mean": 2.57}}}, "largest_change_of_a_component_with_finer_meshes_and_sheets_in_r²SCAN": {"equal_mean_free_paths": {"1e-10_m3_C": 0.003, "percent_of_the_largest_component": 0.1}, "equal_relaxation_times": {"1e-10_m3_C": 0.001, "percent_of_the_largest_component": 0.0}}}, "copper_calculated_likewise": {"Hall_coefficient_at_295_K_1e-10_m3_C": {"with_the_phonons'_scattering": {"r²SCAN": -0.399, "PBEsol": -0.389, "RPBE": -0.477}, "equal_mean_free_paths": {"r²SCAN": -0.357, "PBEsol": -0.358, "LAK": -0.35, "HSE06": -0.375}, "equal_relaxation_times": {"r²SCAN": -0.452, "PBEsol": -0.453, "LAK": -0.444, "HSE06": -0.472}}, "transverse_magnetoresistance_at_100_T_nm_percent": {"r²SCAN": 0.027, "PBEsol": 0.027, "LAK": 0.027, "HSE06": 0.028}}, "structure_in_r²SCAN": {"conventional_cell": {"lengths_A": [4.4879, 4.4879, 10.2555], "angles_deg": [90.0, 90.0, 90.0]}, "primitive_vectors_A": [[-2.2439, 2.2439, 5.1277], [2.2439, -2.2439, 5.1277], [2.2439, 2.2439, -5.1277]], "fractional_sites": [["Sr", 0.9996, 0.9996, 0.0], ["Pd", 0.3558, 0.3558, 0.0], ["Ge", 0.5999, 0.5999, 0.0], ["Ge", 0.7453, 0.2453, 0.5], ["Ge", 0.2453, 0.7453, 0.5]]}, "notes_on_the_results": {"doubts": ["For a field along at least one axis, the Hall coefficient's sign depends on the scattering.", "In r²SCAN its bands' parts of the mean Hall coefficient for equal paths nearly cancel, so unequal scattering could change even its sign."]}, "run_times": ["r²SCAN relaxation of the crystal, with a search for lower electronic states, in our DFT code (5 atoms): 433 s on 32 vCPUs (Intel Xeon).", "r²SCAN Fermi sheets at 295 K, with their orbits in a magnetic field, in our DFT code (5 atoms): 409 s on 16 vCPUs (Intel Xeon).", "r²SCAN Fermi sheets at 0 K, with their orbits in a magnetic field, in our DFT code, 2 runs (5 atoms): 59 to 170 s each on 16 vCPUs (Intel Xeon).", "PBEsol Fermi sheets at 295 K, with their orbits in a magnetic field, in our DFT code (5 atoms): 171 s on 16 vCPUs (Intel Xeon).", "LAK Fermi sheets at 295 K, with their orbits in a magnetic field, in our DFT code (5 atoms): 224 s on 16 vCPUs (Intel Xeon).", "HSE06 Fermi sheets at 295 K, with their orbits in a magnetic field, in our DFT code (5 atoms): 292 s on 16 vCPUs (AMD EPYC 9755).", "r²SCAN with spin–orbit coupling Fermi sheets at 295 K, with their orbits in a magnetic field, in our DFT code, in which at least one calculation stopped for want of memory: 291 s on 16 vCPUs (Intel Xeon).", "r²SCAN with spin–orbit coupling Fermi sheets at 295 K, with their orbits in a magnetic field, in our DFT code (5 atoms): 91 s on 16 vCPUs (Intel Xeon).", "r²SCAN with spin–orbit coupling Fermi sheets at 295 K, for the sum over their triangles, in our DFT code, 2 runs (5 atoms): 58 to 401 s each on 16 vCPUs (AMD EPYC)."]}